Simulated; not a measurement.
{"formula": "Hf2RhAu6", "space_group": "C2/m", "property": "Mössbauer parameters", "of": {"nucleus": "197Au"}, "method": {"name": "r²SCAN", "program": "dft", "known_error": "Those of linear gold(I) were 11 to 38% too small, and those of square-planar gold(III) up to 1.9 mm/s off, most of all where the measured one is near zero."}, "notes": ["Spin–orbit coupling is left out, which can move the gradients at and beside Hf and Au. In our tests it moved some heavy elements' by next to nothing, and Bi's in Bi₂Se₃ by over half.", "Where the asymmetry is near 1, the signs and Vzz's axis say little.", "The line was fitted to shifts from −1.47 to +2.45 mm/s, so one outside that range may be further off."], "structure": {"cell": {"a": 13.141, "b": 3.815, "c": 6.835, "beta": 112.59}, "sites": [["Hf", "4i", 0.4429, 0, 0.6935], ["Rh", "2a", 0, 0, 0], ["Au", "4i", 0.1033, 0, 0.6637], ["Au", "4i", 0.2241, 0, 0.3343], ["Au", "4i", 0.3382, 0, 0.0003]], "relaxed_in": "r²SCAN", "starting_structure": "a calculated one from the Alexandria database"}, "values": {"sites": {"Au1": {"isomer_shift_mm_per_s": null, "quadrupole_splitting_mm_per_s": -1.15, "Vzz_1e21_V_per_m2": -10.9, "asymmetry": 0.04, "Vzz_axis": "towards a neighbouring Au"}, "Au2": {"isomer_shift_mm_per_s": null, "quadrupole_splitting_mm_per_s": -1.03, "Vzz_1e21_V_per_m2": -9.42, "asymmetry": 0.45, "Vzz_axis": "along its bonds to Hf and Rh"}, "Au3": {"isomer_shift_mm_per_s": null, "quadrupole_splitting_mm_per_s": 0.62, "Vzz_1e21_V_per_m2": 5.26, "asymmetry": 0.82, "Vzz_axis": "at 33° to its shortest bond (to Hf)"}}}, "ground_state": {"method": "r²SCAN", "program": "dft", "energy_above_hull_meV_per_atom": 48, "magnetic_order": "none"}, "notes_on_the_results": {"notes": ["The parameters are for atoms at rest. Velocities are for the γ ray of 77.3 keV. The splitting has the sign of eQVzz, for the ground level's tabulated quadrupole moment Q of +547 mb (Stone, IAEA, INDC(NDS)-0833, 2021). A site's number counts its element's sites in the structure's order.", "At Au1 the isomer shift comes out as +2.58 mm/s.", "At Au2 the isomer shift comes out as +2.26 mm/s.", "At Au3 the isomer shift comes out as +1.42 mm/s.", "By Löwdin's projections in the DFT code, Au1's d orbitals hold 9.61 electrons, and dxy + dx²−y² − (dxz + dyz)/2 − dz² is −0.02, with z along the axis of Vzz; Au2's d orbitals hold 9.62 electrons, and dxy + dx²−y² − (dxz + dyz)/2 − dz² is +0.03, with z along the axis of Vzz; Au3's d orbitals hold 9.65 electrons, and dxy + dx²−y² − (dxz + dyz)/2 − dz² is +0.03, with z along the axis of Vzz. These counts move charge from anions to cations, so they compare only between sites with like neighbours, and to about 0.03 electron. A positive imbalance makes Vzz more positive, but uneven p orbitals, which aren't counted, often outweigh it.", "The isomer shift is against a source in Pt, from the density at the nucleus by a straight line that is fitted to the measured shifts of 12 sites. It misses those by nearly a fifth of their range, so the shift isn't given as a value."]}, "run_times": {"this_property": ["r²SCAN single point with electric field gradients (9 atoms, 2,916 k-points): 1.9 min on 16 vCPUs (Intel Xeon).", "r²SCAN single point with electric field gradients on a coarser k-mesh as a check (9 atoms, 1,280 k-points): 50 s on 16 vCPUs (Intel Xeon).", "r²SCAN single point (9 atoms, 648 k-points): 32 s on 16 vCPUs (Intel Xeon).", "Together these used 52 vCPU-minutes."]}}